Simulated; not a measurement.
{"formula": "TiAl3", "space_group": "Pm-3m", "property": "dilute substitutional solute", "of": {"solute": "W"}, "method": {"name": "r²SCAN supercell, relaxed in a fixed cell and corrected for its strain", "program": "dft", "known_error": "In pure non-magnetic metals, plain r²SCAN missed 22 measured heats of solution by 0.13 eV on average and up to 0.5, 32 changes of volume by 0.6 Å³ and up to 3.8, with transition metals' the worst, and 18 bindings with a vacancy by 0.07 eV and up to 0.2, and all three heats at saturation were 0.3 to 0.7 eV too high; no compound was checked."}, "notes": ["One atom of W took the place of one of Al or Ti in a supercell of 48 atoms that repeats every 9.7 Å, and the atoms were relaxed in the fixed cell. Each of two unlike sites was calculated."], "caution": "The crystal's structure or ground state is in some doubt; see the notes after the results.", "values": {"replaces": "Al", "heat_of_solution_from_its_element_eV": -0.05, "chemical_potential_of_the_replaced_atom_for_that_heat_from_its_element_eV": -0.22, "heat_of_solution_at_saturation_eV": 0.19, "change_of_volume_Å3_per_solute_atom": 0.8, "strongest_binding_with_a_neighbouring_vacancy_that_is_not_rare_at_that_chemical_potential_eV": -0.55, "that_vacancy_is_of": "Ti"}, "structure": {"cell": {"a": 3.956}, "sites": [["Ti", "1a", 0, 0, 0], ["Al", "3c", 0, 0.5, 0.5]], "relaxed_in": "r²SCAN", "starting_structure": "a calculated one from the Materials Cloud three-dimensional crystals database, as copied in the data set Massive Atomic Diversity"}, "ground_state": {"method": "r²SCAN", "program": "dft", "energy_above_hull_meV_per_atom": 33, "magnetic_order": "none"}, "notes_on_the_results": {"notes": ["Its heat of solution on Al is −0.05 eV, counted from bcc W (space group Im-3m), so dissolving it gives off heat. That is for the growth of the host that favours the solute most, with a chemical potential, counted from the element at 0 K, of −0.22 eV for Al, in equilibrium with solid Ti₃Al₇ from Alexandria. The heat would be 0.33 eV on Ti, in the growth that favours each. So those differences needn't be site preferences. The W prefers the site of Al to that of Ti by 1.04 eV where the host is grown poorest in Al, and the site of Al to that of Ti by 0.15 eV where it is poorest in Ti. At saturation the heat on Al is 0.19 eV, with chemical potentials, counted from the elements at 0 K, of −0.23 eV for W and −0.22 eV for Al, in equilibrium with solid TiWAl₆ (structure by analogy) and solid TiAl₂ from the Materials Project. That heat depends on how stable solid TiWAl₆ really is, for which only a predicted structure was used. The higher the heat at saturation, the less dissolves.", "With the W on Al, relaxing moves the nearest atoms: 4 Ti by 0.03 Å outwards; 8 Al by 0.06 Å inwards. The W stays on the site, and as nearest neighbours has 8 Al at 2.74 Å and 4 Ti at 2.83 Å. By the cell's stress and the host's bulk modulus, each atom of W would swell the crystal by 0.8 Å³, or 5% of a mean atom's volume. The W has next to no moment.", "On Ti the W would change the volume by −2.4 Å³, and has 12 Al at 2.78 Å.", "Its binding energy with a vacancy of Ti at 2.80 Å is −0.55 eV, so they repel. There the W, which is on Al, moves 0.06 Å away from the empty site. With other neighbours it is −0.63 eV for Al at 2.80 Å. Each is counted from the solute and the vacancy in cells of their own, with every cell corrected for its strain. A lone vacancy takes 0.19 eV on Ti and 0.85 eV on Al, in the growth for which the heat of solution is given. A kind that takes over 0.3 eV more than the cheapest is rare, and its binding doesn't count.", "No site between the atoms was calculated. Each cell was relaxed again after the W, or a lone vacancy's neighbour, had been pushed 0.3 Å off its place, so that no symmetry could hold it. That gained no more than 0.02 eV. A lower form may still have been missed. Zero-point motion and the entropy of vibrations are left out.", "The remaining notes are on the crystal's structure and ground state.", "The crystal lies 33 meV per atom above another structure of this formula, in space group I4/mmm."]}, "run_times": {"this_property": ["Choice of a supercell: 3 s on 16 vCPUs (Intel Xeon).", "r²SCAN single point, 3 runs (4 atoms, 2,592 k-points): 10 to 18 s each on 4 vCPUs, summing to 45 s.", "r²SCAN single point, 14 runs: from 28 s (47 atoms, 3×3×3 k-mesh, spin-polarised) to 2.6 min (47 atoms, 6×6×6 k-mesh) on 16 vCPUs, summing to 16 min.", "r²SCAN relaxation in a fixed cell, 18 runs (3×3×3 k-mesh): from 13 s (48 atoms, 4 steps) to 46 s (47 atoms, 6 steps) on 16 vCPUs, summing to 9.2 min.", "Together these used 6.8 vCPU-hours.", "Its runs, timed or not, include those on the perfect crystal, but not any shared ones behind its elements' energies and its competing phases."]}}